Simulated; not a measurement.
{"title": "Si (adatom) + Ga (top layer) → Si (top layer) + Ga (adatom), on GaAs(110), with its path", "sort": "an adatom's exchange into the top layer", "process": "epitaxy on GaAs from the vapour, or its doping, pretreatment or contamination", "equation": "Si (adatom) + Ga (top layer) → Si (top layer) + Ga (adatom)", "surface": "GaAs(110): unreconstructed, and the face of cleavage rather than the usual one of growth. It is clean. Before the step it holds one adatom, in the lowest place that was found outside the top layer. The displaced atom ends wherever the lowest path that was found leaves it, which needn't be its own lowest place.", "series": [{"series": "an adatom's exchange into the top layer, as the dopant changes (its sublattice: cation sites; crystal: GaAs; face: (110); cover: none)", "what_changes": "the dopant", "here": "Si"}, {"series": "an adatom's exchange into the top layer, as the crystal changes (dopant: Si; its sublattice: cation sites; face: (110); cover: none)", "what_changes": "the crystal", "here": "GaAs"}], "method": {"slab": "The slab has 5 atomic layers, and was built at the bulk's r²SCAN+rVV10 lattice constants. Its lowest layer is held, as is the underside's ending of H. The top's reconstruction and cover were chosen, and weren't tested against others. For this record DFT relaxed all but the 24 held atoms of the slab's 73 (Ga₃₀SiAs₃₀H₁₂), in a periodic cell of 11.98 by 11.30 Å at 90° (1.35 nm²) that is 25 Å high.", "dft": "Plane-wave PAW DFT in our DFT code, with a cutoff of 510 eV (around which the plane waves fade out), a 2×2 mesh of k-points shifted from Γ by 0.5 and 0.5 of a step, Gaussian smearing of 0.02 eV and a dipole correction. Structures were converged on r²SCAN+rVV10's own forces, to 0.03 eV/Å unless a doubt says otherwise, by our optimiser, in which a learned potential only chooses the next point. Each energy is then a single point with a search for lower electronic states, magnetic ones included. The values in HSE06-D3(BJ), rev-vdW-DF2 and RPBE are such single points on r²SCAN+rVV10's structures, and not those methods' own minima or saddles. RPBE has no dispersion term, so can put a state that dispersion binds, as it does a large adsorbed molecule, far too high.", "search": "Paths were searched with the potential PET-MAD (PET-MAD-S 1.6, learned from r²SCAN without spin), with D3(BJ) added. It relaxed 28 chains of images to 7 given ends, and found 28 paths, repeats included. 3 of the lowest paths were then tried in DFT. The record gives one that runs downhill from the gas if there is one, and otherwise the lowest, preferring those without side reactions. Each saddle has a negative curvature in DFT, and was followed down on both sides. A lower path, or another reaction altogether, may exist.", "zero_point_terms": "They are harmonic, from the vibrations of 6 atoms at and around the reacting bonds, with all the others held. Each is for r²SCAN+rVV10's own states, and needn't suit a method whose value is between others.", "warnings": "The optimiser's points go through the program's interface for dynamics, which can warn of a trajectory's energy whenever the search jumps to an unrelated structure. A real change of electronic state at a given structure shows against its single point, and is then listed as a doubt."}, "known_errors": ["This sort of step hasn't been checked against measurements. Where 17 of our saddles' energies from the gas were set against experiments, mostly for small molecules on silicon and metals, r²SCAN+rVV10 was off by 0.38 eV on average (70% of their mean size), and too low in 16. On the same structures the error was 0.30 eV (55%) in rev-vdW-DF2, 0.28 eV (51%) in RPBE.", "In 94 random steps of this kind, a second search with two to four times the tries found a path more than 0.1 eV lower, or one with no barrier, in 6, where barriers averaged 1.0 eV. Six slower ones hadn't ended, and neither search can find a mechanism that wasn't among its routes.", "On our structures, mostly of non-metals, VASP's single points repeated 133 of r²SCAN+rVV10's barriers to 0.008 eV on average (1% of their mean size), and 159 reaction energies to 0.012 eV (1%). A finer k-mesh moved such values by under 0.01 eV on average (under 1%), and by 0.17 eV at most.", "Energies are electronic ones, extrapolated to no smearing, with no zero-point, thermal or entropy terms and no spin–orbit coupling. They hold for this slab and coverage, and the slab's size wasn't varied for this case."], "reacting_bonds": {"site_and_mechanism": "the Si adatom takes a top Ga atom's place, and pushes it out onto the surface"}, "outcome": "Two saddles were found on the path.", "values": [{"quantity": "barrier", "definition": "The energy of saddle 2 less that of the surface before the step. It's the path's largest rise from a minimum to a later saddle.", "eV": {"r²SCAN+rVV10": 0.86, "HSE06-D3(BJ)": 0.89, "rev-vdW-DF2": 0.55, "RPBE": 0.51}, "agreement": "The slab's 3 methods with dispersion span 0.34 eV, or 40% of r²SCAN+rVV10's value.", "zero_point_term_to_add_eV": {"r²SCAN+rVV10": -0.01}}, {"quantity": "reverse barrier", "definition": "The energy of saddle 2 less that of the path's end. It's the largest such rise on the way back from the path's end.", "eV": {"r²SCAN+rVV10": 1.53, "HSE06-D3(BJ)": 1.74, "rev-vdW-DF2": 1.47, "RPBE": 1.51}, "agreement": "The slab's 3 methods with dispersion span 0.27 eV, or 18% of r²SCAN+rVV10's value.", "zero_point_term_to_add_eV": {"r²SCAN+rVV10": -0.02}}, {"quantity": "reaction energy", "definition": "The energy of the path's end less that of the surface before the step. It's negative where the step releases energy. The product is the minimum in which this path ends, and may not be the lowest.", "eV": {"r²SCAN+rVV10": -0.67, "HSE06-D3(BJ)": -0.85, "rev-vdW-DF2": -0.92, "RPBE": -1.0}, "agreement": "The slab's 3 methods with dispersion agree on the sign, and span 0.25 eV, or 37% of r²SCAN+rVV10's value. RPBE, without dispersion, has the same sign as r²SCAN+rVV10.", "zero_point_term_to_add_eV": {"r²SCAN+rVV10": 0.01}}, {"quantity": "reaction energy to the lowest product found", "definition": "The same equation's energy, to the lowest product of a separate search over sites and conformers, which a learned potential proposed and DFT relaxed. No path to that product was calculated. This case's series take this value. In it Ga5 is bonded to Si73, Ga4 and As8; Si73 is bonded to As2, As17, As3 and Ga5. It's the lower of the two in r²SCAN+rVV10, but in RPBE the product of the plain reaction energy lies lower.", "eV": {"r²SCAN+rVV10": -0.8, "HSE06-D3(BJ)": -0.82, "rev-vdW-DF2": -0.93, "RPBE": -0.96}, "agreement": "The slab's 3 methods with dispersion agree on the sign, and span 0.13 eV, or 16% of r²SCAN+rVV10's value. RPBE, without dispersion, has the same sign as r²SCAN+rVV10."}], "rate_constants": {"about": "log₁₀ of rates in s⁻¹ over one saddle at one site, by harmonic transition-state theory. Each takes its method's energies, and r²SCAN+rVV10's quantum vibrations of the atoms that the zero-point terms cover, with those under 50 cm⁻¹ raised to that. The spread is that of the methods with dispersion. It isn't the whole error, since tunnelling, other paths, anharmonic motion and the other atoms' entropy are left out. None is given where a barrier is too low for the theory, or from a molecule that the method binds by under 3kT. They haven't been checked against measurements, and aren't rates of growth or etching.", "tables": [{"of": "From the surface before the step over saddle 2.", "rates": [{"celsius": 400, "log10_per_second": {"r²SCAN+rVV10": 6.5, "HSE06-D3(BJ)": 6.3, "rev-vdW-DF2": 8.8, "RPBE": 9.2}, "spread_in_decades": 2.5}, {"celsius": 550, "log10_per_second": {"r²SCAN+rVV10": 7.7, "HSE06-D3(BJ)": 7.5, "rev-vdW-DF2": 9.6, "RPBE": 9.8}, "spread_in_decades": 2.1}, {"celsius": 700, "log10_per_second": {"r²SCAN+rVV10": 8.5, "HSE06-D3(BJ)": 8.3, "rev-vdW-DF2": 10.1, "RPBE": 10.3}, "spread_in_decades": 1.8}]}, {"of": "Backwards from the path's end over saddle 2.", "rates": [{"celsius": 400, "log10_per_second": {"r²SCAN+rVV10": 1.6, "HSE06-D3(BJ)": 0.0, "rev-vdW-DF2": 2.0, "RPBE": 1.8}, "spread_in_decades": 2.0}, {"celsius": 550, "log10_per_second": {"r²SCAN+rVV10": 3.7, "HSE06-D3(BJ)": 2.4, "rev-vdW-DF2": 4.0, "RPBE": 3.8}, "spread_in_decades": 1.6}, {"celsius": 700, "log10_per_second": {"r²SCAN+rVV10": 5.1, "HSE06-D3(BJ)": 4.0, "rev-vdW-DF2": 5.4, "RPBE": 5.2}, "spread_in_decades": 1.4}]}]}, "notes": ["HSE06-D3(BJ)'s values are less sure, since the program warned of the path's end (dispersion reference change)."], "states": {"about": "All of these are r²SCAN+rVV10's, unless a key names another method. An atom's number is its place in the cell, and a bonded neighbour is any atom within about 1.3 times the sum of the covalent radii, which at a saddle can be a mere contact. Energies count from the surface before the step, with any arriving gas far away. An imaginary wavenumber is from DFT's curvature along a direction that the optimiser's model gave, so its size is a lower limit. A slab's gap and edges are those of the whole thin slab at its k-points, surface states and underside included, so they aren't the material's own. Those points omit Γ, so they can overstate even the slab's gap, and serve only to compare states. The dipole is the whole cell's, and is positive where its positive end is on top.", "in_order": [{"state": "the surface before the step", "is": "a minimum", "energy_eV": 0.0, "bonded_neighbours_Å": {"Ga5": "As2 2.43, As17 2.45, As3 2.53, Si73 2.48", "Si73": "As3 2.46, Ga5 2.48, Ga6 2.48"}, "bader_charges_e": {"Ga5": 0.58, "Si73": 0.18}, "gap_eV": {"r²SCAN+rVV10": 1.11, "HSE06-D3(BJ)": 1.54}, "band_edges_from_the_vacuum_eV": {"r²SCAN+rVV10": {"highest_filled": -5.3, "lowest_empty": -4.19}, "HSE06-D3(BJ)": {"highest_filled": -5.46, "lowest_empty": -3.91}}, "dipole_e_Å": -0.06}, {"state": "the path's start", "is": "a minimum", "energy_eV": 0.0}, {"state": "saddle 1", "is": "a saddle", "energy_eV": 0.56, "imaginary_wavenumber_per_cm": 80, "bonded_neighbours_Å": {"Ga5": "Si73 2.30, As17 2.37, As2 2.50", "Si73": "Ga5 2.30, As3 2.41"}, "bader_charges_e": {"Ga5": 0.35, "Si73": 0.42}, "gap_eV": {"r²SCAN+rVV10": 1.18, "HSE06-D3(BJ)": 1.61}, "dipole_e_Å": -0.16, "other_bonds_since_the_reactants": "As3–Ga5 and Ga6–Si73 parted"}, {"state": "intermediate 1", "is": "a minimum", "energy_eV": 0.42, "other_bonds_since_the_reactants": "As2–Si73 formed, and Ga6–Si73 parted"}, {"state": "saddle 2", "is": "a saddle", "energy_eV": 0.86, "imaginary_wavenumber_per_cm": 65, "bonded_neighbours_Å": {"Ga5": "Si73 2.57, As17 2.60, As9 2.95, As8 2.98", "Si73": "As2 2.39, As3 2.39, Ga5 2.57"}, "bader_charges_e": {"Ga5": 0.49, "Si73": 0.56}, "gap_eV": {"r²SCAN+rVV10": 0.74, "HSE06-D3(BJ)": 1.01}, "dipole_e_Å": -0.1, "other_bonds_since_the_reactants": "As2–Si73, Ga5–As8 and Ga5–As9 formed, and As2–Ga5, As3–Ga5 and Ga6–Si73 parted"}, {"state": "the path's end", "is": "a minimum", "energy_eV": -0.67, "bonded_neighbours_Å": {"Ga5": "Si73 2.72, As8 3.07, As9 3.07", "Si73": "As17 2.39, As3 2.44, As2 2.44, Ga5 2.72"}, "bader_charges_e": {"Ga5": 0.38, "Si73": 0.62}, "gap_eV": {"r²SCAN+rVV10": 1.28, "HSE06-D3(BJ)": 1.62}, "dipole_e_Å": -0.05, "other_bonds_since_the_reactants": "As2–Si73, Ga5–As8, Ga5–As9 and As17–Si73 formed, and As2–Ga5, As3–Ga5, Ga5–As17 and Ga6–Si73 parted"}]}, "structures": {"about": "Positions in Å of the reacting groups and the atoms that hold them, with the vacuum along +z. The slab is periodic in its plane, so two bonded atoms may be printed a cell apart. The minima and saddles are r²SCAN+rVV10's.", "the path's start": "As2 4.01 1.19 15.57; As3 7.98 1.07 15.30; Ga5 5.96 2.56 15.09; Ga6 10.02 2.57 15.10; As8 3.98 6.78 15.49; As9 7.99 6.74 15.45; As17 5.99 4.15 13.23; Si73 7.99 3.33 16.29", "saddle 1": "As2 4.06 1.15 15.49; As3 8.27 0.79 15.68; Ga5 5.82 2.87 15.07; Ga6 10.06 2.27 14.90; As8 3.99 6.79 15.47; As9 7.99 6.80 15.50; As17 5.97 4.22 13.13; Si73 6.75 2.09 17.03", "saddle 2": "As2 4.00 1.08 15.53; As3 7.98 1.08 15.54; Ga5 6.00 4.55 15.83; Ga6 9.96 2.34 14.90; As8 4.05 6.75 15.41; As9 7.93 6.75 15.41; As17 5.99 4.13 13.27; Si73 5.99 2.05 16.43", "the path's end": "As2 4.13 1.33 15.47; As3 7.85 1.33 15.47; Ga5 5.99 4.98 17.01; Ga6 9.96 2.36 14.86; As8 4.04 6.76 15.44; As9 7.94 6.76 15.44; As17 5.99 4.09 13.20; Si73 5.99 2.90 15.26"}, "run_times": ["relaxations with the learned potential PET-MAD and D3(BJ), 5 runs (73 atoms): 24 to 57 s each on 8 vCPUs (AMD EPYC).", "r²SCAN+rVV10 relaxation in our DFT code, with the learned potential PET-MAD choosing the steps, 6 runs (73 atoms): 58 to 97 s each on 16 vCPUs (AMD EPYC).", "r²SCAN+rVV10 single point in our DFT code, with a search for lower electronic states, 11 runs (73 atoms): 119 to 290 s each on 16 vCPUs (AMD EPYC).", "search for the step's paths with the learned potential PET-MAD and D3(BJ) (73 atoms): 2,099 s on 16 vCPUs (AMD EPYC).", "r²SCAN+rVV10 search for saddles and their ends in our DFT code, with the learned potential PET-MAD choosing the steps (73 atoms): 1,666 s on 16 vCPUs (AMD EPYC).", "rev-vdW-DF2 single point in our DFT code, with a search for lower electronic states, 2 runs (73 atoms): 103 to 127 s each on 16 vCPUs (AMD EPYC).", "RPBE single point in our DFT code, with a search for lower electronic states, 2 runs (73 atoms): 110 to 138 s each on 16 vCPUs (AMD EPYC).", "HSE06-D3(BJ) single point in our DFT code, with a search for lower electronic states, 2 runs (73 atoms): 21 to 27 s each on one H200.", "rev-vdW-DF2 single points on 3 structures in our DFT code, with a search for lower electronic states (73 atoms): 382 s on 16 vCPUs (AMD EPYC).", "RPBE single points on 3 structures in our DFT code, with a search for lower electronic states (73 atoms): 376 s on 16 vCPUs (AMD EPYC).", "HSE06-D3(BJ) single points on 3 structures in our DFT code, with a search for lower electronic states (73 atoms): 61 s on one H200.", "r²SCAN+rVV10 force constants by finite differences in our DFT code, 4 runs (73 atoms): 643 to 1,814 s each on 16 vCPUs (AMD EPYC, Intel Xeon).", "ωB97M-V single point in our DFT code, with a search for lower electronic states (73 atoms): 56 s on one H200."]}